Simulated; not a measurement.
{"material": "amorphous SiO₂/largely crystalline HfO₂ with an oxide layer of 75% La and 25% Nb", "family": "dipole layers between amorphous silica and largely crystalline hafnia", "design": {"dopant": "Nb", "codopant": "La", "share": 75}, "added_cations_1e14_per_cm2": {"La": 5.44, "Nb": 1.81}, "method": "Learned potentials made this structure. NEP89 quenched the two films, and PET-MAD relaxed them, and then, with every mass set to 25 u, melted the middle of the stack at 5000 K, held it at 3200 K for 4.5 ps, cooled it to 1400 K in 9 ps and then to 100 K, and relaxed it. r²SCAN at 500 eV (PAW, Γ point, dipole correction) then relaxed it for up to 12 steps, towards 0.12 eV/Å. Atoms tagged 0 stayed where the potentials put them, and those tagged 2 moved as one body. The undoped stacks' and crystalline oxides' values were calculated beforehand in the DFT code, with the same PAW files. A threshold shift is the vacuum step of a blank, which is the same stack with a layer of HfO₂, less this stack's.", "check_against_measurements": "This method missed its check: for six elements, differences between mean shifts were 0.32 V off, where 0.25 was allowed and predicting no change gives 0.44. That supports a large change's direction, and not its size. The other quantities are unchecked. No measured shift was compared for Nb.", "limits": "There is no silicon channel, gate metal or fixed charge, and the layer was put at the interface by hand. The potentials have no explicit long-range electrostatics. PET-MAD's energies favour large dipoles more than r²SCAN's do, so it probably exaggerates differences between layers. The slab's free faces can set its gap. The melt's height is fixed by an assumed volume for each oxide, which the added thickness mostly repeats.", "note": "This is one small glass. Its step scatters from glass to glass by 0.6 to 1.2 V, depending on the layer, so only the mean of many is a prediction. A state's shares are as the DFT code divides it among the atoms, and another division would give other shares.", "zero_of_the_shifts": "The blank only adds HfO₂ to HfO₂, which should shift nothing, yet its vacuum step lies 0.26 ± 0.05 V from that of the stack with no layer, for an unknown cause. So the zero of these shifts is unsure by about that much, and those from the blank were mostly more negative than the measured ones.", "threshold_shift_of_all_cells_V": {"mean": -0.548, "standard_error": 0.065, "cells": 128, "mean_from_the_stack_with_no_layer": -0.283}, "r2SCAN": {"vacuum_step_hafnia_less_silica_eV": -1.699, "slab_gap_eV": 3.52, "highest_filled_state_shares": {"O": 0.92, "Si": 0.0, "Hf": 0.04, "La": 0.04, "Nb": 0.0}, "lowest_empty_state_shares": {"O": 0.32, "Si": 0.0, "Hf": 0.06, "La": 0.04, "Nb": 0.58}, "threshold_shift_V": -0.197, "largest_force_left_eV_per_angstrom": 0.15, "dopants": {"La": {"effective_coordination_number": 4.88, "oxygen_bond_angstrom": 2.407, "share_of_its_oxygens_on_Si": 0.4, "share_of_its_oxygens_on_Hf": 0.6}, "Nb": {"effective_coordination_number": 4.32, "oxygen_bond_angstrom": 1.908, "share_of_its_oxygens_on_Si": 0.1, "share_of_its_oxygens_on_Hf": 0.8}}, "Si_O_Si_bridges": 42, "oxygens_on_one_Si": 12, "O_O_bonds": 0}, "structure_from_the_learned_potentials": {"cell_angstrom": [10.5, 10.5, 30.0], "elements": "O O O O Si Si O Si Si Si Si O O Si O O O O Si O O O Si O O O Si Si O Si Si Si Si O O O O Si O O O Si O Si O O O O Si O O O O O O Si Si O Si O O O O O Si O O O O Si O O Hf O O O O O O O O O O O O O O Hf O Hf O Hf O O Hf O O O O O Hf Hf O Hf O O O O O Hf O Hf Hf Hf O Hf O Hf O Hf O O O O O O Hf Hf Hf O Hf O O O Hf Hf Hf O O O O Hf Hf O La La O O O Nb La O O La O O La O O O Nb La O O O O", "tags": "1110011010111111010010010010010001010111011110111000001101001110101001011121111211222112221122121211212122222221122212121212111222121121211211121111111111111111111111", "positions_angstrom": [[1.584, 2.693, 10.184], [2.468, 6.592, 13.228], [3.648, 4.383, 13.064], [1.158, 9.436, 7.482], [10.282, 9.322, 8.288], [9.841, 8.675, 14.26], [7.378, 8.996, 11.111], [3.871, 9.848, 6.796], [2.206, 1.663, 11.295], [7.702, 5.45, 6.748], [3.918, 0.168, 9.675], [7.663, 7.195, 13.111], [1.465, 4.908, 11.496], [4.432, 2.459, 15.793], [9.253, 7.139, 11.042], [8.496, 3.019, 12.888], [6.388, 6.367, 6.549], [1.465, 7.759, 11.134], [8.786, 3.986, 9.141], [4.925, 8.612, 6.626], [10.255, 4.497, 9.557], [4.45, 1.598, 9.118], [5.206, 7.167, 7.309], [10.146, 8.909, 12.657], [5.641, 7.363, 8.874], [8.546, 9.056, 5.708], [7.688, 7.468, 11.523], [4.771, 2.083, 7.605], [7.656, 3.997, 6.013], [1.292, 4.272, 10.008], [1.164, 9.407, 5.87], [3.706, 4.853, 8.205], [9.131, 0.048, 6.111], [4.726, 5.046, 9.501], [3.899, 6.18, 7.269], [7.939, 3.497, 10.414], [9.299, 10.493, 7.741], [4.524, 3.057, 12.756], [7.136, 1.131, 11.393], [9.81, 7.134, 14.799], [9.624, 7.906, 7.828], [10.445, 8.305, 11.171], [4.051, 7.142, 11.118], [7.42, 2.695, 11.75], [5.11, 10.06, 10.558], [0.422, 7.996, 5.462], [2.531, 0.298, 10.486], [6.617, 6.375, 10.957], [5.206, 6.476, 10.162], [3.931, 3.467, 7.373], [6.352, 2.299, 7.472], [4.395, 0.877, 6.561], [0.125, 0.099, 5.405], [2.744, 9.601, 5.612], [5.931, 9.953, 13.106], [2.818, 7.718, 12.077], [9.46, 7.758, 6.192], [4.565, 2.25, 14.176], [7.792, 2.586, 6.819], [8.871, 6.288, 5.972], [9.384, 4.433, 15.848], [5.982, 3.366, 12.181], [0.671, 3.434, 17.958], [8.246, 1.367, 5.829], [6.368, 10.205, 11.582], [8.867, 2.793, 8.03], [1.399, 1.412, 12.63], [2.251, 5.004, 8.903], [7.91, 5.144, 8.353], [2.166, 5.032, 12.966], [3.472, 9.816, 8.384], [10.331, 9.326, 9.908], [2.05, 2.504, 19.034], [8.582, 4.374, 18.975], [1.53, 9.519, 24.592], [6.117, 3.903, 19.558], [4.941, 6.342, 18.8], [6.681, 9.746, 17.224], [5.738, 6.171, 20.98], [6.772, 6.02, 24.595], [3.343, 9.492, 21.028], [3.267, 4.114, 18.783], [1.844, 7.768, 22.776], [9.587, 9.524, 24.543], [9.584, 6.028, 24.55], [4.583, 8.15, 16.244], [0.792, 0.781, 18.771], [5.625, 0.771, 24.164], [4.374, 4.278, 22.582], [8.216, 6.024, 23.073], [5.295, 9.221, 19.436], [4.201, 7.615, 20.396], [4.374, 0.771, 22.577], [7.1, 4.273, 22.78], [6.986, 5.864, 19.413], [7.099, 0.772, 22.779], [3.064, 6.027, 20.945], [4.33, 6.031, 24.541], [8.466, 5.962, 20.998], [4.632, 0.935, 16.312], [5.628, 4.272, 24.167], [4.416, 0.617, 20.485], [7.098, 7.772, 22.782], [4.36, 4.518, 20.416], [1.848, 0.771, 22.775], [9.627, 0.772, 22.589], [9.586, 2.522, 24.544], [6.773, 9.522, 24.595], [1.845, 4.275, 22.77], [2.962, 9.52, 23.059], [4.331, 9.523, 24.532], [10.008, 0.74, 20.456], [4.515, 9.727, 17.383], [0.382, 0.77, 24.17], [9.626, 4.275, 22.59], [5.624, 7.772, 24.168], [3.356, 0.738, 18.824], [0.382, 4.271, 24.171], [10.491, 8.698, 17.832], [0.38, 7.769, 24.174], [0.461, 9.366, 20.408], [1.529, 6.017, 24.594], [8.435, 9.6, 20.927], [1.529, 2.524, 24.587], [7.172, 5.77, 17.247], [3.485, 2.507, 20.839], [7.522, 2.511, 19.085], [2.965, 6.022, 23.062], [8.214, 9.522, 23.071], [4.332, 2.523, 24.531], [9.929, 4.387, 20.437], [6.773, 2.522, 24.591], [2.93, 3.028, 16.121], [7.75, 2.466, 17.055], [8.217, 2.522, 23.07], [9.663, 7.781, 20.485], [2.964, 2.524, 23.057], [8.594, 2.483, 20.849], [0.177, 6.17, 19.772], [9.627, 7.769, 22.589], [0.65, 2.656, 20.539], [0.959, 3.609, 15.952], [7.252, 9.675, 19.113], [4.374, 7.771, 22.579], [3.8, 5.741, 16.917], [9.146, 5.127, 13.382], [1.083, 4.447, 14.014], [5.403, 3.656, 16.346], [8.693, 0.682, 18.858], [7.409, 4.246, 16.202], [10.103, 6.456, 17.088], [0.433, 1.768, 15.523], [7.09, 4.85, 14.553], [6.412, 8.483, 14.648], [3.715, 2.176, 11.698], [2.878, 8.165, 18.808], [9.386, 0.5, 16.369], [2.423, 9.872, 16.842], [8.054, 7.729, 19.125], [6.252, 1.033, 19.743], [1.557, 9.483, 18.43], [2.273, 0.17, 14.3], [1.576, 5.629, 16.568], [0.455, 9.526, 15.059], [8.488, 9.459, 14.793], [3.093, 9.047, 12.907]]}, "structure_after_r2SCAN": {"cell_angstrom": [10.5, 10.5, 30.0], "elements": "O O O O Si Si O Si Si Si Si O O Si O O O O Si O O O Si O O O Si Si O Si Si Si Si O O O O Si O O O Si O Si O O O O Si O O O O O O Si Si O Si O O O O O Si O O O O Si O O Hf O O O O O O O O O O O O O O Hf O Hf O Hf O O Hf O O O O O Hf Hf O Hf O O O O O Hf O Hf Hf Hf O Hf O Hf O Hf O O O O O O Hf Hf Hf O Hf O O O Hf Hf Hf O O O O Hf Hf O La La O O O Nb La O O La O O La O O O Nb La O O O O", "tags": "1110011010111111010010010010010001010111011110111000001101001110101001011121111211222112221122121211212122222221122212121212111222121121211211121111111111111111111111", "positions_angstrom": [[1.699, 2.71, 10.207], [2.547, 6.601, 13.154], [3.874, 4.478, 12.673], [1.158, 9.436, 7.482], [10.282, 9.322, 8.288], [10.097, 8.678, 14.11], [7.421, 8.884, 11.177], [3.871, 9.848, 6.796], [2.227, 1.615, 11.305], [7.702, 5.45, 6.748], [3.959, 0.153, 9.664], [7.94, 6.966, 12.961], [1.415, 4.903, 11.525], [4.707, 2.583, 15.879], [9.438, 7.127, 10.89], [8.676, 2.846, 12.868], [6.388, 6.367, 6.549], [1.659, 7.722, 10.968], [8.786, 3.986, 9.141], [4.925, 8.612, 6.626], [10.272, 4.454, 9.565], [4.45, 1.598, 9.118], [5.206, 7.167, 7.309], [10.443, 8.885, 12.538], [5.641, 7.363, 8.874], [8.546, 9.056, 5.708], [7.871, 7.344, 11.401], [4.771, 2.083, 7.605], [7.656, 3.997, 6.013], [1.313, 4.263, 10.011], [1.164, 9.407, 5.87], [3.706, 4.853, 8.205], [9.131, 0.048, 6.111], [4.757, 5.018, 9.481], [3.899, 6.18, 7.269], [7.99, 3.521, 10.46], [9.299, 10.493, 7.741], [4.595, 3.026, 12.737], [7.334, 1.048, 11.227], [10.099, 7.129, 14.596], [9.624, 7.906, 7.828], [10.64, 8.272, 11.057], [4.233, 7.106, 11.162], [7.566, 2.579, 11.739], [5.204, 10.042, 10.479], [0.422, 7.996, 5.462], [2.579, 0.266, 10.489], [6.772, 6.286, 10.827], [5.307, 6.422, 10.138], [3.931, 3.467, 7.373], [6.352, 2.299, 7.472], [4.395, 0.877, 6.561], [0.125, 0.099, 5.405], [2.744, 9.601, 5.612], [6.01, 10.115, 13.033], [2.946, 7.719, 12.007], [9.46, 7.758, 6.192], [4.384, 2.485, 14.268], [7.792, 2.586, 6.819], [8.871, 6.288, 5.972], [9.759, 4.445, 15.743], [6.114, 3.122, 12.279], [1.107, 3.673, 18.125], [8.246, 1.367, 5.829], [6.465, 10.194, 11.493], [8.867, 2.793, 8.03], [1.351, 1.366, 12.595], [2.251, 5.004, 8.903], [7.91, 5.144, 8.353], [2.361, 5.029, 12.875], [3.472, 9.816, 8.384], [10.418, 9.364, 9.888], [2.819, 2.629, 18.802], [9.22, 4.557, 18.72], [2.344, 9.688, 24.351], [6.807, 4.041, 19.337], [5.644, 6.442, 18.664], [7.334, 9.928, 17.013], [6.51, 6.33, 20.814], [7.587, 6.19, 24.354], [4.112, 9.647, 20.795], [3.819, 4.387, 18.683], [2.659, 7.938, 22.534], [10.402, 9.693, 24.302], [10.398, 6.197, 24.309], [5.145, 8.261, 16.102], [1.549, 0.915, 18.55], [6.439, 0.94, 23.923], [5.189, 4.447, 22.341], [9.031, 6.194, 22.832], [6.083, 9.386, 19.253], [5.008, 7.786, 20.208], [5.189, 0.94, 22.336], [7.915, 4.442, 22.538], [7.734, 6.019, 19.251], [7.914, 0.942, 22.538], [3.828, 6.241, 20.734], [5.145, 6.2, 24.299], [9.246, 6.171, 20.738], [5.289, 1.11, 16.212], [6.443, 4.442, 23.926], [5.187, 0.768, 20.269], [7.913, 7.942, 22.541], [5.089, 4.699, 20.196], [2.662, 0.94, 22.534], [10.441, 0.942, 22.348], [10.401, 2.692, 24.303], [7.588, 9.692, 24.354], [2.66, 4.444, 22.528], [3.777, 9.69, 22.818], [5.146, 9.693, 24.291], [10.778, 0.912, 20.206], [5.187, 9.871, 17.244], [1.196, 0.94, 23.929], [10.44, 4.444, 22.349], [6.439, 7.941, 23.927], [4.103, 0.832, 18.617], [1.197, 4.441, 23.93], [11.244, 8.564, 18.005], [1.194, 7.939, 23.932], [1.278, 9.572, 20.279], [2.343, 6.187, 24.352], [9.219, 9.755, 20.651], [2.344, 2.694, 24.345], [7.753, 5.992, 17.039], [4.268, 2.65, 20.562], [8.223, 2.658, 18.908], [3.78, 6.192, 22.821], [9.029, 9.692, 22.83], [5.146, 2.692, 24.29], [10.771, 4.442, 20.024], [7.588, 2.691, 24.35], [3.224, 2.84, 16.581], [8.07, 2.609, 16.867], [9.031, 2.691, 22.829], [10.488, 7.917, 20.174], [3.778, 2.693, 22.816], [9.392, 2.638, 20.585], [0.978, 6.272, 19.561], [10.442, 7.939, 22.348], [1.477, 2.7, 20.412], [1.26, 3.698, 16.034], [8.029, 9.832, 18.886], [5.188, 7.94, 22.338], [4.075, 6.174, 17.003], [9.51, 4.976, 13.261], [1.498, 4.31, 14.031], [5.66, 3.869, 16.237], [9.413, 0.854, 18.52], [7.691, 4.382, 16.103], [10.38, 6.642, 16.855], [0.777, 1.852, 15.553], [7.444, 4.829, 14.414], [6.638, 8.407, 14.29], [3.746, 2.019, 11.825], [3.734, 8.356, 18.538], [9.353, 0.772, 15.802], [3.008, 9.967, 16.644], [8.792, 7.863, 18.837], [7.035, 1.172, 19.6], [2.247, 9.614, 18.299], [2.47, 0.233, 14.231], [1.899, 5.692, 16.433], [0.598, 9.568, 15.026], [8.68, 9.427, 14.449], [3.209, 9.051, 12.826]]}, "run_times": ["melt and quench of 2 cells with the learned potential PET-MAD, 64 runs (166 atoms): 2,450 to 6,468 s each on 4 vCPUs (AMD EPYC, Intel Xeon).", "r²SCAN relaxation, 128 runs (166 atoms): 124 to 1,191 s each on 16 vCPUs (AMD EPYC, Intel Xeon).", "HSE06 single point, 4 runs (166 atoms): 526 to 824 s each on 16 vCPUs (AMD EPYC, Intel Xeon)."]}